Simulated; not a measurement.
{"formula": "Ti2Ni2Rh2GaAl", "space_group": "P-4m2", "property": "orbital make-up of the electronic states", "method": {"name": "r²SCAN, with Löwdin's projections of the states", "program": "our DFT code", "known_error": "In our tests on 61 crystals, our DFT code and VASP agreed within 0.05 eV on a centre and 1 point on a share nine times in ten, but another choice of orbitals often changes a share by 10 to 60% of itself, and typically moves a centre by 0.1 eV, or by 0.3 for an early metal's d and 0.7 for a metal's p."}, "notes": ["Our DFT code projects the states on free atoms' orbitals, made orthogonal by Löwdin's method, and our own script averages over energy, so counts and shares are approximate.", "A shell's centre is the mean energy of the middle 80% of its filled states, over all its element's atoms, and its marks are the means around their 10% and 90% points. Its count includes its share of the bonds, so a formally empty shell has one too.", "Energies are from the Fermi level, and states are counted down to −12 eV, or −17 for Ti 3d, Ga 4s, Ga 4p and Al 3p. A shell may have gaps between its marks, so its centre is a mean and needn't be a level. Weight in a distant band can pull a mark far out, and the centre too.", "Densities of states are of both spins, and are converged to about 5%, except beside narrow peaks and in dips. Those at the Fermi level are averaged over about 0.1 eV, so beside a steep edge they take in its tail.", "The rest of the states lies in shells that aren't named, such as most elements' outer s, or in no orbital, as between the atoms. Most metals' empty p shells aren't projected on, so their neighbours' counts and shares take in part of that weight."], "caution": "The crystal's structure or ground state is in some doubt; see the notes after the results.", "structure": {"cell": {"a": 3.918, "c": 6.936}, "sites": [["Ti", "1a", 0, 0, 0], ["Ti", "1c", 0.5, 0.5, 0.5], ["Ni", "2g", 0, 0.5, 0.2492], ["Rh", "2g", 0, 0.5, 0.7472], ["Ga", "1b", 0.5, 0.5, 0], ["Al", "1d", 0, 0, 0.5]], "relaxed_in": "r²SCAN", "starting_structure": "a calculated one from the Open Quantum Materials Database"}, "values": {"filled_shells": {"Ti 3d": {"electrons_per_atom": 2.8, "centre_eV": -2.65, "lower_mark_eV": -5.3, "upper_mark_eV": -0.5}, "Ni 3d": {"electrons_per_atom": 8.8, "centre_eV": -2.4, "lower_mark_eV": -3.9, "upper_mark_eV": -1.5}, "Rh 4d": {"electrons_per_atom": 8.3, "centre_eV": -3.42, "lower_mark_eV": -5.1, "upper_mark_eV": -1.7}, "Ga 4s": {"electrons_per_atom": 1.2, "centre_eV": -7.69, "lower_mark_eV": -9.3, "upper_mark_eV": -2.8}, "Ga 4p": {"electrons_per_atom": 2.6, "centre_eV": -3.78, "lower_mark_eV": -6.1, "upper_mark_eV": -0.9}, "Al 3p": {"electrons_per_atom": 2.5, "centre_eV": -3.75, "lower_mark_eV": -6.1, "upper_mark_eV": -0.9}}, "states_at_the_fermi_level_per_eV_per_atom": 0.28, "mean_states_per_eV_per_atom_in_ranges_from_the_fermi_level": {"−1.5 to 0 eV": 0.47, "−0.3 to 0 eV": 0.41, "0 to 0.3 eV": 0.62, "0 to 1.5 eV": 0.86}, "shares_at_the_fermi_level_percent": {"Ti 3d": 35, "Ni 3d": 27, "Rh 4d": 16, "Al 3p": 8, "Ga 4p": 7, "the rest": 7}, "states_at_the_fermi_level_per_eV_per_atom_of_its_element": {"Ti 3d": 0.39, "Ni 3d": 0.3, "Rh 4d": 0.18, "Ga 4s": 0.004, "Ga 4p": 0.16, "Al 3p": 0.17}}, "ground_state": {"method": "r²SCAN", "program": "our DFT code", "energy_above_hull_meV_per_atom": 56, "magnetic_order": "none"}, "notes_on_the_results": {"notes": ["Within 1.5 eV of the Fermi level the density of states, per eV and atom and averaged over about 0.1 eV, is highest (1.62) at +1.30 eV. Within 1.5 eV of the Fermi level it is lowest (0.20) at +0.70 eV.", "The remaining notes are on the crystal's structure and ground state.", "The crystal's relaxation moved far from the starting structure."]}, "run_times": {"this_property": ["Our DFT code, r²SCAN single point with density of states (8 atoms, 405 k-points, 2,890-point k-mesh for the density of states): 25 s on 16 vCPUs (AMD EPYC)."]}}